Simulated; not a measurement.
{"formula": "PtIn6Ge2O9", "space_group": "Fm-3m", "property": "point defect", "of": {"defect": "N on O's site", "site": ["O", "32f", 0.3504, 0.3504, 0.3504]}, "method": {"name": "r²SCAN supercell at one k-point, searched from several starting structures in PBEsol, relaxed in VASP, given its energies by single points in our DFT code, corrected for its size, and set against HSE06's band edges", "program": "VASP 6.6.1 for the supercells' structures, with our DFT code for their energies, our DFT code for the band edges and the permittivity, and pydefect 0.10.1 for the correction", "known_error": "Twenty-four acceptors' levels were 0.26 eV from measured ones on average, and mostly too deep; formation energies were 0.5 eV off for Schottky and Frenkel pairs, nearly all in halides, and a like calculation of neutral oxygen vacancies was 0.8 eV off. All those tests but the oxygen vacancies' had VASP's energies for the supercells, and not our DFT code's. The cells weren't relaxed again in our DFT code, which would usually change the energies only slightly."}, "notes": ["This method has missed carriers that trap themselves on low-spin Co in its oxides, so it may miss one on Pt here, and a level near a band edge may in truth be deeper.", "N₂ and O₂ are taken as no richer than at 1000 K and 1 bar, and all else is at 0 K.", "Only the nearest neighbours are listed, so longer bonds may be left out. In such a compound of Pt, HSE06's gap may be too wide as well as too narrow, and the levels' depths err with it. The edges' error also passes into the formation energies of charged states, and of those with a shallow or localised carrier.", "The remaining notes are on the crystal's structure and ground state.", "The gap of an oxide of Zn, Cd, In or tetravalent Sn in r²SCAN is often half the real one."], "caution": "Some of these results are doubtful; see the notes after them.", "structure": {"cell": {"a": 10.1}, "sites": [["Pt", "4a", 0, 0, 0], ["In", "24e", 0.2615, 0, 0], ["Ge", "8c", 0.25, 0.25, 0.25], ["O", "4b", 0.5, 0.5, 0.5], ["O", "32f", 0.3504, 0.3504, 0.3504]], "relaxed_in": "r²SCAN", "starting_structure": "a measured one from the Crystallography Open Database"}, "values": {"host_band_gap_eV": 2.55, "stable_charges": null, "transition_levels": [{"charges": "0/-1", "above_valence_band_eV": null, "below_conduction_band_eV": null}], "formation_energy_with_fermi_level_at_valence_band_top_eV": {"0": null, "-1": 2.71}, "formation_energy_with_fermi_level_in_mid_gap_eV": 1.44, "growth_for_these_energies": {"favours_the_defect": "most", "chemical_potentials_from_elements_at_0_K_eV": {"N": -1.03, "O": -2.96}, "in_equilibrium_with": ["elemental Ge", "N₂ gas at 1000 K and 1 bar", "solid PtIn₂ from the Materials Project", "solid PtIn₈O₈ (structure by analogy)"]}}, "ground_state": {"method": "r²SCAN", "program": "our DFT code", "energy_above_hull_meV_per_atom": 0, "magnetic_order": "none"}, "notes_on_the_results": {"notes": ["Charges from +1 to −1 were calculated, in a supercell of 72 atoms whose images lie 10.1 Å apart. There, at one mean-value k-point, away from Γ, VASP relaxed nine defect structures with PBEsol, and then, with r²SCAN, the best at each charge that the defect held. A relaxation stops, often at its first step in the second functional, once it is predicted to gain under 4 meV more in the first or 8 meV in the second, and that gain is counted. One that runs out of steps may have up to 50 meV left. The size correction (after Kumagai and Oba) uses a static permittivity of 18.4. Of two sites it is on the one that is lowest at a charge of −1, by 1.18 eV in PBEsol. Its other charges were started only there, and on another site its levels may differ.", "Aligned by the mean electrostatic potential, HSE06's valence-band top lies 0.32 eV below r²SCAN's, and its conduction-band bottom 0.22 eV above r²SCAN's, whose gap is 2.01 eV with the supercell's settings. These values leave out spin–orbit coupling, which narrows the ground state's gap by 0.09 eV. Unless it is said below, a deep level stays put while those edges move, so its depth changes by that edge's shift.", "The formation energies and levels are from single points in our DFT code with r²SCAN, at the same k-point, on the structures that VASP relaxed: the perfect cell's and the defect's at charges of +1, 0 and −1. The elements' energies are our DFT code's too, as the chemical potentials are. The structures, the spins, the orbitals that decide which states count and the trapped hole's binding are VASP's. So are r²SCAN's own gap and band edges above.", "The level (0/−1) isn't settled: at a charge of 0, the search for a trapped hole found only one that has at most a quarter of its orbital on any one atom, and whose depth this method can't give. Such a carrier can still be a small polaron that one atom shares with its neighbours. By r²SCAN or r²SCAN+rVV10, with the self-interaction taken out, most that we examined had over two thirds of their orbital on seven atoms. At a charge of +1 the hole has a wide orbital made of the band's own states, so that hole's energy is counted from the valence-band top, and moves with it from r²SCAN to HSE06.", "At a charge of −1, it has 1 Ge at 1.79 Å and 3 In at 2.19 Å, where O had 1 Ge at 1.76 Å and 3 In at 2.32 Å. At a charge of +1, it has 1 Ge at 1.80 Å and 3 In at 2.19 to 2.26 Å, where O had 1 Ge at 1.76 Å and 3 In at 2.32 Å.", "These further numbers aren't settled. A state at a charge of 0 isn't counted, since a carrier might trap itself more deeply. If it is counted, then by r²SCAN's own states, at +1, 0 and −1, (0/−1) lies 0.36 eV above the valence-band top. A carrier in a wide orbital is counted from its band edge there, and moves with it from r²SCAN to HSE06. The energy of a hole in a wide orbital depends on the cell. At its one k-point, the perfect crystal's highest filled level lies 0.05 eV below the valence-band top. At a charge of 0 the search for a trapped hole found one that is bound by 0.72 eV, but only 16% of it lies on its leading atom. The distortion that traps the hole costs 0.38 eV, so that its light would peak at 1.44 eV.", "At a charge of +1, but for the move of the valence-band top to HSE06's, holes are bound hardly more deeply than in the perfect crystal, if at all, and may lie on the host. So that charge isn't counted. Whether a charge more positive than 0 is stable isn't known, since that turns on an energy that this method can't give.", "These numbers aren't settled, and are only for information. The charges that came out stable are +1 and −1. With the Fermi level at the valence-band top, the formation energy came out at 2.36 eV at a charge of +1 and 2.64 eV or less at 0. A bound isn't a run's energy, but that of the next charge with a weakly bound carrier added. Counted from the valence-band top, the runs put the level (+1/−1) at 0.17 eV."]}, "run_times": {"this_property": ["Our DFT code, r²SCAN single point (18 atoms, 4×4×4 k-mesh): 7 s on 4 vCPUs (AMD EPYC 9R45).", "Our DFT code, HSE06 single point with band energies (18 atoms, 4×4×4 k-mesh, bands at 1 k-point): 59 s on 16 vCPUs (AMD EPYC).", "Our DFT code, r²SCAN single point with band energies (18 atoms, 4×4×4 k-mesh, bands at 4 k-points): 13 s on 4 vCPUs (Intel Xeon Platinum 8259CL).", "Our DFT code, r²SCAN DFPT Γ-point phonons, permittivity and Born charges with their ground state (18 atoms, 4×4×4 k-mesh, further k-points of its own for the field's response): 40 s on 16 vCPUs (AMD EPYC).", "pydefect, finite-size charge corrections, 15 runs: 2 to 4 s each on 4 vCPUs (AMD EPYC), summing to 38 s.", "Our DFT code, r²SCAN single point, 4 runs (72 atoms, 1 k-point): from 23 s (charged cell) to 47 s (spin-polarised) on 4 vCPUs (Intel Xeon), summing to 2.2 min.", "Its runs, timed or not, include those on the perfect crystal, and any on an element, but not those behind its hull of competing phases."]}}